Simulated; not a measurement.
{"formula": "CuZn2F6", "space_group": "P4_2/mnm", "property": "magnetic ground state among collinear orders", "method": {"name": "r²SCAN", "program": "dft", "known_error": "On insulators without a U in our tests, it told rightly whether a magnet has a net moment or is an antiferromagnet in 124 of 135, missed measured ordered moments by 0.4 μB on average, and gave an order to 9 of 22 that really have none. Its competing phases and elements may have used any of our builds. Put on one zero, their energies agreed within 0.13 meV per atom in nine of ten, but about one magnetic run in fifty ended in another state."}, "notes": ["The moments are spins alone, and a site's is that within a sphere whose radius is about 0.4 of its atom's shortest bond.", "A label such as F1 counts that element's sites, in the structure's order."], "caution": "Some of these results are doubtful; see the notes after them.", "structure": {"cell": {"a": 4.616, "c": 9.605}, "sites": [["Cu", "2a", 0, 0, 0], ["Zn", "4e", 0, 0, 0.3324], ["F", "4f", 0.2939, 0.2939, 0], ["F", "8j", 0.3005, 0.3005, 0.3315]], "relaxed_in": "r²SCAN", "starting_structure": "a calculated one from the Alexandria database"}, "values": {"magnetic_order": "antiferromagnetic", "kind_of_order_is_decided_in_this_method": true, "net_moment_μB_per_formula_unit": 0.0, "site_moments_μB": {"Cu": [0.79, -0.79], "F1": [0.05, -0.05]}, "list_of_orders": [{"order": "the ground state's order (spins opposed in half of the Cu–Cu pairs at 4.62 Å and half at 5.81 Å)", "energy_meV_per_magnetic_atom": -2.3}, {"order": "spins opposed in all of the Cu–Cu pairs at 4.62 Å and half at 5.81 Å", "energy_meV_per_magnetic_atom": -0.5}, {"order": "parallel spins", "energy_meV_per_magnetic_atom": 0}, {"order": "spins opposed in none of the Cu–Cu pairs at 4.62 Å and half at 5.81 Å", "energy_meV_per_magnetic_atom": 0.1}]}, "ground_state": {"method": "r²SCAN", "program": "dft", "energy_above_hull_meV_per_atom": 20}, "notes_on_the_results": {"notes": ["By their coarse meshes of k-points, the list's energies can be several meV off.", "In a separate calculation of its elastic constants at 0 K, a strain lowered the structure's energy, so it came out mechanically unstable. These values are for it undistorted.", "Spins are opposed in half of the Cu–Cu pairs at 4.62 Å and in half at 5.81 Å. The spins form (100) layers 2.3 Å apart, two up and two down.", "This is the lowest state found from six collinear starts. The list's distances and energies, per Cu, are from rougher runs with fewer k-points, on the structure relaxed from parallel spins. With the full k-points, and relaxed only where that promised a gain, this state lies 2.3 meV per Cu below parallel spins. Relaxing this order promised next to no gain, so its structure is the one to which the parallel start relaxed. The list leaves out further states, from +0.2 up.", "Without a U, the gap in r²SCAN of a compound with moments on an open d shell can be several times too narrow."]}}